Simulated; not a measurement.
{"formula": "GdBi2O4I", "space_group": "P4/mmm", "property": "band gap", "method": {"name": "HSE06, without phonons or spin–orbit coupling, but for the values that name the coupling", "program": "dft", "known_error": "In our tests on 56 compounds of Tl, Pb or Bi, HSE06 without spin–orbit coupling missed the measured gap by 0.5 eV on average, and was usually too wide."}, "notes": ["Whether the gap is direct is judged in the zone of the magnetic cell, which is twice as large as the crystal's primitive cell and folds its bands.", "That is with the moments along c, and is only an estimate, since a magnet's band edges may be other states in the two methods.", "The remaining notes are on the crystal's structure and ground state.", "r²SCAN can choose the wrong magnetic order, or give one to a crystal that really has none."], "values": {"band_gap_eV": 2.12, "gap_type": "indirect", "least_direct_gap_eV": 2.61, "band_gap_with_spin_orbit_eV": 1.7}, "structure": {"cell": {"a": 3.936, "c": 9.703}, "sites": [["Gd", "1a", 0, 0, 0], ["Bi", "2h", 0.5, 0.5, 0.256], ["O", "4i", 0, 0.5, 0.1448], ["I", "1b", 0, 0, 0.5]], "relaxed_in": "r²SCAN", "starting_structure": "a measured one from the Crystallography Open Database"}, "ground_state": {"method": "r²SCAN", "program": "dft", "energy_above_hull_meV_per_atom": 0, "band_gap_eV": 1.72, "band_gap_with_spin_orbit_eV": 1.31, "magnetic_order": "antiferromagnetic"}, "notes_on_the_results": {"notes": ["The gap with spin–orbit coupling is HSE06's, less the 0.42 eV that the coupling takes from the gap in r²SCAN on this structure."]}, "run_times": {"this_property": ["HSE06 single point with band energies (16 atoms, 32 k-points, bands at 1 k-point, spin-polarised): 43 s on 16 vCPUs (AMD EPYC).", "PBEsol+U single point (16 atoms, 8 k-points, spin-polarised): 7 s on 4 vCPUs (AMD EPYC).", "HSE06 single point (16 atoms, 32 k-points, spin-polarised): 86 s on 16 vCPUs (AMD EPYC).", "Together these used 35 vCPU-minutes."]}}